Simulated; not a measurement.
{"formula": "Au5Ge", "space_group": "C2", "property": "Bader charges", "method": {"name": "r²SCAN, with Bader's analysis of the density", "program": "our DFT code", "known_error": "In our tests on over 100 crystals, our DFT code's and VASP's mean charges of an element differed by 0.01 e in the median, and by about 0.3 e at most, in perchlorates, where our DFT code's match a calculation with all the electrons."}, "notes": ["Sites are numbered by element in the order of the structure's list, and are given only where an element's atoms differ by 0.05 e or more.", "A Bader charge is not an oxidation state: in a salt it's usually smaller, and in an alloy it also counts how the atoms share the space.", "Our own script averages the atoms' charges, and gives any maximum of the density on a bond between two like atoms of a non-metal or metalloid to those atoms.", "Electrons between the atoms, as in an electride, count as an atom's unless the density has a maximum there.", "The values leave out spin–orbit coupling."], "structure": {"cell": {"a": 8.644, "b": 5.071, "c": 5.615, "beta": 120.73}, "sites": [["Au", "2a", 0, 0, 0], ["Au", "4c", 0.167, 0.5028, 1.0016], ["Au", "4c", 0.1705, 0.6667, 0.5065], ["Ge", "2b", 0, 0.1918, 0.5]], "relaxed_in": "r²SCAN", "starting_structure": "a calculated one from the Alexandria database"}, "values": {"mean_charges_e": {"Au": -0.1, "Ge": 0.52}, "charges_of_unlike_sites_e": {"Au1": -0.08, "Au2": -0.09, "Au3": -0.13}, "mean_basin_volumes_Å3": {"Au": 18.1, "Ge": 15.0}}, "ground_state": {"method": "r²SCAN", "program": "our DFT code", "energy_above_hull_meV_per_atom": 86, "magnetic_order": "none"}, "run_times": {"this_property": ["Our DFT code, r²SCAN single point with Bader charges (6 atoms, 900 k-points): 59 s on 4 vCPUs (AMD EPYC)."]}}